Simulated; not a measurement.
{"material": "amorphous Si₄₆Te₃₁S₂₃", "nominal_atomic_percent": {"S": 23.0, "Si": 46.0, "Te": 31.0}, "how_its_cells_were_made": "A learned potential (a NEP) cooled 6 melts of about 100 atoms (starting temperature 1200 K) at 0.7 K/ps, under 0.3 GPa, and another, PET-MAD, annealed them. VASP, in r²SCAN+rVV10 without spin, then relaxed each glass's atoms and volume at 0 K. The melts were cooled under a load, which was chosen to bring six trial glasses near their measured densities. So fast a quench leaves more disorder than a real glass has, and the composition may really crystallise or unmix.", "cell": "Number 3 of 6. One cell's values scatter about the glass's.", "atoms_in_the_cell": {"S": 23, "Si": 46, "Te": 31}, "structure": {"method": "A learned potential's quench, last relaxed in r²SCAN+rVV10 by our DFT code.", "cubic_cell_side_angstrom": 14.26, "positions_angstrom": {"S": [[1.31, 7.85, 14.04], [8.9, 1.36, 1.7], [3.92, 13.47, 1.44], [6.6, 11.83, 0.34], [8.13, 5.75, 9.27], [5.57, 4.08, 7.57], [4.71, 6.21, 1.81], [7.16, 12.7, 8.45], [6.09, 12.4, 3.98], [5.76, 1.93, 0.14], [3.74, 10.16, 12.35], [10.14, 11.08, 9.16], [6.5, 8.19, 13.58], [4.18, 12.2, 9.43], [7.17, 10.66, 11.17], [2.35, 5.68, 7.78], [13.42, 13.25, 6.92], [4.99, 13.5, 12.31], [5.11, 2.63, 10.67], [0.34, 6.42, 2.91], [1.6, 2.66, 9.62], [1.58, 12.65, 11.28], [2.22, 9.36, 9.54]], "Si": [[7.31, 8.51, 11.64], [10.55, 10.19, 11.14], [7.68, 10.93, 3.81], [10.09, 6.37, 9.95], [7.9, 10.84, 9.17], [11.05, 7.44, 13.38], [4.17, 5.99, 3.88], [4.28, 3.65, 4.26], [3.41, 8.45, 11.12], [4.27, 0.42, 13.93], [2.01, 6.89, 4.21], [8.09, 8.63, 0.73], [11.62, 2.86, 4.3], [3.44, 13.66, 10.82], [12.62, 5.86, 12.5], [10.03, 13.77, 11.96], [10.92, 1.69, 6.16], [4.01, 2.98, 6.55], [8.43, 7.07, 7.58], [8.85, 13.98, 8.14], [3.18, 1.71, 10.69], [12.89, 1.03, 7.27], [8.59, 10.97, 0.48], [1.08, 6.06, 0.96], [10.52, 13.42, 9.69], [9.95, 4.39, 3.95], [1.01, 1.34, 4.53], [0.2, 2.59, 6.39], [5.99, 13.12, 1.95], [7.4, 9.18, 7.52], [12.16, 11.17, 13.51], [1.99, 3.52, 7.64], [9.94, 11.61, 12.91], [3.15, 4.95, 0.96], [2.85, 11.06, 10.63], [0.94, 6.46, 6.27], [9.68, 8.06, 11.52], [6.78, 1.08, 1.81], [5.79, 7.47, 4.85], [8.23, 1.77, 9.03], [0.53, 13.42, 5.27], [8.73, 3.46, 2.24], [5.94, 2.29, 8.69], [9.57, 6.75, 0.82], [1.24, 10.35, 5.01], [2.08, 6.91, 12.28]], "Te": [[9.69, 11.81, 2.56], [13.1, 4.59, 5.63], [13.17, 1.37, 3.01], [9.46, 13.95, 5.73], [13.51, 4.46, 0.14], [2.79, 9.17, 3.45], [14.24, 8.76, 6.56], [0.1, 6.38, 10.76], [6.63, 2.57, 3.91], [4.73, 0.65, 7.17], [2.62, 12.19, 6.04], [9.01, 10.15, 5.78], [8.27, 1.31, 11.58], [7.72, 5.99, 5.41], [2.59, 2.91, 2.55], [11.14, 4.38, 11.06], [5.53, 7.37, 10.18], [9.67, 3.33, 7.66], [5.07, 9.25, 6.48], [2.21, 1.61, 13.11], [13.81, 11.7, 3.67], [12.52, 0.66, 9.74], [10.93, 7.36, 7.76], [13.12, 13.03, 0.6], [10.82, 6.6, 2.98], [12.09, 9.12, 0.73], [6.39, 9.01, 2.66], [3.77, 5.12, 12.79], [13.02, 10.48, 11.21], [8.13, 4.77, 0.2], [11.89, 0.7, 13.2]]}}, "density": {"method": "The volume that VASP's r²SCAN+rVV10 gave after the learned potential's quench.", "known_error": "It was about 4% under the measured density in 32 chalcogenide glasses and films.", "g_per_cm3": 3.43}, "thermal_conductivity": {"method": "Calculated by the harmonic theory of Allen and Feldman, in r²SCAN+rVV10 without spin, by our plane-wave PAW DFT code. That relaxed the cell's atoms again at its volume, to 0.003 eV/Å, and found its force constants by perturbation theory, at 300 eV and Γ. They were interpolated to 4×4×4 wavevectors. The long-ranged forces of the Born charges are left out in this cell, where the filled and empty levels at that k-point, which may be a defect's, lie within 0.5 eV, and the levels there are smeared by 0.05 eV. A mode's diffusivity sums its couplings to the others by the heat flux, and we gave that sum's delta function a Gaussian's standard deviation of 0.63 meV, which is four spacings of the lower half of the modes. The modes have Bose–Einstein statistics, and the structure is frozen at every temperature. Anharmonicity, the long free paths of sound waves, any electrons' heat and a film's interfaces are left out.", "known_error": "It usually reads low, and it failed its check on changes. For about 35 chalcogenide glasses and films at room temperature, it gave a median of about 0.75 of the measured value, and 0.6 to 1.15 for eight in ten. Most bulk selenides read about 0.7, as did Ge₂Sb₂Te₅, the best-measured film, while one laboratory's films and two Te-rich glasses mostly read high. It followed the changes among bulk Ge–Ga–Se glasses, but among like tellurides it did worse than assuming none. Other temperatures are unchecked, and many such glasses soften or crystallise below 600 K.", "cautions": ["Some of these results are doubtful; see the notes after them."], "at_300_k_w_per_m_k": 0.165, "along_x_y_and_z_at_300_k_w_per_m_k": [0.144, 0.183, 0.167], "by_temperature_w_per_m_k": {"100 K": 0.132, "150 K": 0.148, "200 K": 0.156, "250 K": 0.161, "300 K": 0.165, "400 K": 0.169, "500 K": 0.17, "600 K": 0.171}, "notes_on_the_results": {"cautions": ["In this cell, some interpolated modes away from Γ are imaginary, and are left out."]}}, "run_times": ["r²SCAN+rVV10 relaxation, perturbation theory and Allen–Feldman sums in our DFT code (100 atoms): 572 s on 16 vCPUs (AMD EPYC)."]}